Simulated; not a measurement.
{"formula": "Y3Rh8Sb4", "space_group": "Fm-3m", "property": "relaxed structure and formation energy", "method": {"name": "r²SCAN", "program": "dft", "known_error": "On compounds other than oxides and halides in our tests, it missed measured formation enthalpies by 0.06 eV per atom and volumes by 1.6% on average. Its competing phases and elements may have used any of our builds. Put on one zero, their energies agreed within 0.13 meV per atom in nine of ten, but about one magnetic run in fifty ended in another state."}, "notes": ["A learned potential took the relaxation's first steps, and DFT finished it. No distortion of lower symmetry was looked for, except any that an order of spins or orbitals brings, so the crystal may be unstable against one.", "The values with spin–orbit coupling rest on a further run, with no atom moved. All the others leave it out.", "The hull is built from a list of measured and predicted phases of these elements, in the same method. Most of those were relaxed by a learned potential and then loosely by DFT, which in a few left the potential's cell as it was.", "In our tests the cohesive energies of 22 transition metals missed by 0.4 eV per atom on average, and a compound carries its elements' errors in proportion.", "The states at the Fermi level are averaged over about 0.1 eV.", "A label such as Rh1 counts that element's sites, in the structure's order.", "The formation energy is relative to hcp Y (ferromagnetic in r²SCAN, unlike the real metal; the moments lower that metal by about 40 meV per Y atom), fcc Rh and rhombohedral Sb.", "Our list of phases has no other structure of this formula, so none was compared."], "structure": {"cell": {"a": 12.925}, "sites": [["Y", "24e", 0.2269, 0, 0], ["Rh", "32f", 0.1667, 0.1667, 0.1667], ["Rh", "32f", 0.3797, 0.3797, 0.3797], ["Sb", "4a", 0, 0, 0], ["Sb", "4b", 0.5, 0.5, 0.5], ["Sb", "24d", 0, 0.25, 0.25]], "relaxed_in": "r²SCAN", "before_relaxation": {"source": "a calculated one from the Alexandria database", "space_group": "Fm-3m", "cell": {"a": 13.01}, "sites": [["Y", "24e", 0.2273, 0, 0], ["Rh", "32f", 0.1656, 0.1656, 0.1656], ["Rh", "32f", 0.3797, 0.3797, 0.3797], ["Sb", "4a", 0, 0, 0], ["Sb", "4b", 0.5, 0.5, 0.5], ["Sb", "24d", 0, 0.25, 0.25]]}}, "values": {"formation_energy_eV_per_atom": -0.783, "energy_above_hull_meV_per_atom": 0, "cohesive_energy_eV_per_atom": 5.19, "band_gap_eV": 0.0, "states_at_fermi_level_per_eV_per_atom": 0.6, "unenhanced_sommerfeld_coefficient_mJ_per_K2_per_mol_of_atoms": 1.41, "density_g_per_cm3": 9.7, "volume_Å3_per_atom": 17.99, "magnetic_order": "none", "formation_energy_with_spin_orbit_eV_per_atom": -0.778, "band_gap_with_spin_orbit_eV": 0.0, "states_at_fermi_level_with_spin_orbit_per_eV_per_atom": 0.59, "dimensions_of_bonding": 3, "is_polar": false, "nearest_neighbours_Å": {"Rh–Sb": 2.64, "Y–Sb": 2.93}, "neighbours": {"Y": "5 Sb (1 at 2.93 and 4 at 3.24 Å) and 8 Rh (4 at 2.96 and 4 at 3.14 Å) [1 more Sb at 3.53 Å]", "Rh1": "3 Sb at 2.64 Å, 6 Rh (3 at 2.88 and 3 at 3.05 Å) and 3 Y at 3.14 Å", "Rh2": "4 Sb (1 at 2.69 and 3 at 2.83 Å), 6 Rh (3 at 2.88 and 3 at 3.11 Å) and 3 Y at 2.96 Å", "Sb1": "6 Y at 2.93 Å [octahedron]", "Sb2": "8 Rh at 2.69 Å [cube]", "Sb3": "8 Rh (4 at 2.64 and 4 at 2.83 Å) and 4 Y at 3.24 Å [icosahedron]"}, "lowest_mixture_of_other_formulas": [{"formula": "Y4Rh7Sb6", "space_group": "Im-3m", "share_of_atoms": 0.477, "formation_energy_eV_per_atom": -0.958, "structure_is_from": "OQMD"}, {"formula": "YRh6Sb4", "space_group": "P-6m2", "share_of_atoms": 0.27, "formation_energy_eV_per_atom": -0.636, "structure_is_from": "OQMD"}, {"formula": "YRh3", "space_group": "P6_3/mmc", "share_of_atoms": 0.253, "formation_energy_eV_per_atom": -0.598, "structure_is_from": "the Materials Project"}], "energy_above_that_mixture_meV_per_atom": -3}, "notes_on_the_results": {"notes": ["The relaxed crystal is itself among the listed phases, one from Alexandria.", "No lower state came from starting with parallel or opposed spins."]}, "run_times": {"relaxation_and_ground_state": ["The learned potential PET-MAD, first guess at the structure, which DFT may not use (30 atoms): 16 s on 4 vCPUs (AMD EPYC).", "r²SCAN single point, 2 runs (30 atoms): 17 s (4×4×4 k-mesh, light settings) and 20 s (16 k-points, spin-polarised) on 4 vCPUs (Intel Xeon).", "r²SCAN single point, 12 runs: from 16 s (30 atoms, 4×4×4 k-mesh, spin-polarised, light settings) to 64 s (60 atoms, 32 k-points, spin-polarised, light settings) on 16 vCPUs (Intel Xeon), summing to 5.1 min.", "r²SCAN relaxation (30 atoms, 4×4×4 k-mesh, 5 steps): 22 s on 16 vCPUs (Intel Xeon).", "r²SCAN single point with band energies (30 atoms, 5×5×5 k-mesh, bands at 32 k-points): 17 s on 16 vCPUs (Intel Xeon).", "r²SCAN single point with density of states (30 atoms, 4×4×4 k-mesh, 8×8×8 k-mesh for the density of states): 16 s on 16 vCPUs (Intel Xeon).", "r²SCAN+SOC single point with density of states (30 atoms, 4×4×4 k-mesh, 8×8×8 k-mesh for the density of states): 88 s on 16 vCPUs (Intel Xeon).", "Together these used 2.0 vCPU-hours."]}}